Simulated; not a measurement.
{"material": "amorphous Sm₀.₇Ba₀.₃O₁.₃₅ on GaN", "family": "amorphous insulators on GaN and silicon carbide", "design": {"channel": "GaN", "host": "Sm", "guest": "Ba", "share": 0.3, "nitrogen": 0}, "what": "one cell of amorphous Sm₀.₇Ba₀.₃O₁.₃₅", "formula": "Ba12Sm28O54", "method": "Quenched from the melt with the learned potential PET-MAD, which also gave the vibrations, and relaxed with its cell in r²SCAN (our DFT code). The gap with vibrations is from one snapshot, so its difference from the gap at rest is noisy. A gap is at Γ. It passes over one filled level for every 20 anions, and up to as many empty ones that are spread over fewer than ten atoms. The optical permittivity is from r²SCAN in VASP.", "check_against_measurements": {"summary": "Barriers for holes were compared with 18 photoemission values from three groups, mostly of simple oxides on GaN. A change of insulator within one group's values was 0.63 eV off, against 1.03 eV for predicting no change, but among the metal oxides alone it was hardly better than predicting no change. Barriers for electrons failed the same check (1.6 eV off, no better than no change), and oxynitrides, the interface's own dipole and the other properties are unchecked.", "properties": {"barrier for holes": {"bar": "missed, with an error in a change of 0.63 eV, where 0.5 was allowed and predicting no change gives 1.03", "least_change_taken_as_resolved": "0.65 eV"}}, "failed": {"barrier for electrons": "an error in a change of 1.63 eV, against a bar of 0.50 and 1.60 for predicting no change"}}, "known_limit": "Against 12 measured cases on GaN and SiC, ten of this method's conduction edges were within about 0.8 eV, as often high as low. MgO's was about 3 eV too low, and that of an oxide of Al and Ti 1.5 eV too high. So a change in the barrier for electrons between insulators was no better than predicting none. Where our DFT code holds a lanthanide's 4f shell in the core, it uses pslibrary's PAW files with an added f projector. That projector was set by agreement with VASP, so a repeat in VASP isn't wholly independent.", "caveats": ["The learned potential treated Sm as Y. DFT has Sm with its 4f shell in the core, so the edges leave out any 4f levels.", "By our own rule, a cell is partly crystallised if its cations' strongest Bragg peak is over half a perfect crystal's. Glassy ones have 0.15 to 0.4 of it, and some lie between.", "The hybrid's gaps of these glasses can miss those of real films by about 2 eV either way. Silica's is 9.9 eV against a measured 8.9 (Afanas'ev and Stesmans, 2000), and MgO's barriers on GaN are 2.3 eV for holes and 0.1 for electrons, against a measured 1.2 and 2.8 (Supardan and colleagues, 2019)."], "quench_ps": 13.8, "partly_crystallised": false, "density_g_cm3": 6.129, "optical_permittivity_zz": 3.745, "gap_ev": {"r2scan": 3.12, "hse06": 4.048, "dielectric_dependent_pbe0": 4.921, "dielectric_dependent_pbe0_with_vibrations": 4.411}, "cations": {"Ba": {"anions_around": 4.833, "median_bond_angstrom": 2.645}, "Sm": {"anions_around": 5.643, "median_bond_angstrom": 2.325}}, "largest_force_left_ev_angstrom": 0.039, "structure_from_learned_potential": {"lattice_angstrom": [[11.986, 0.0, 0.0], [0.0, 11.986, 0.0], [0.0, 0.0, 11.986]], "sites_fractional": [["Ba", 0.3904, 0.4356, 0.3682], ["O", 0.6289, 0.0498, 0.9852], ["Sm", 0.9021, 0.5225, 0.6433], ["Ba", 0.5218, 0.7502, 0.6282], ["O", 0.9991, 0.4887, 0.7961], ["Ba", 0.3887, 0.2349, 0.0939], ["Ba", 0.3496, 0.7007, 0.1514], ["O", 0.9675, 0.6946, 0.0419], ["O", 0.8278, 0.2234, 0.8642], ["Sm", 0.636, 0.218, 0.3145], ["O", 0.5686, 0.8673, 0.7937], ["O", 0.2611, 0.3091, 0.2427], ["O", 0.9565, 0.9144, 0.5819], ["Sm", 0.5417, 0.0528, 0.8128], ["O", 0.2401, 0.3812, 0.7658], ["Sm", 0.7929, 0.0081, 0.2067], ["O", 0.5674, 0.5914, 0.0623], ["Ba", 0.1568, 0.6336, 0.4605], ["O", 0.0352, 0.2044, 0.2972], ["O", 0.7927, 0.5875, 0.4963], ["O", 0.9999, 0.4263, 0.5184], ["Sm", 0.0929, 0.8285, 0.6806], ["O", 0.9937, 0.4463, 0.2232], ["Sm", 0.92, 0.2879, 0.1652], ["Sm", 0.8888, 0.5205, 0.3488], ["Sm", 0.9626, 0.124, 0.9343], ["O", 0.3591, 0.0449, 0.1655], ["Sm", 0.6557, 0.4767, 0.1705], ["O", 0.1546, 0.7964, 0.8487], ["O", 0.4955, 0.4173, 0.5714], ["O", 0.4136, 0.0989, 0.6635], ["Sm", 0.0954, 0.3731, 0.8896], ["O", 0.1885, 0.8339, 0.0847], ["O", 0.9402, 0.9166, 0.1314], ["Sm", 0.6662, 0.4345, 0.5004], ["O", 0.5804, 0.2999, 0.1579], ["O", 0.0422, 0.2724, 0.0316], ["O", 0.2745, 0.3099, 0.5134], ["Sm", 0.1623, 0.4436, 0.1731], ["Sm", 0.271, 0.908, 0.9448], ["O", 0.7505, 0.4185, 0.6658], ["Sm", 0.9164, 0.2418, 0.436], ["Ba", 0.6256, 0.7284, 0.3264], ["O", 0.74, 0.7255, 0.8719], ["O", 0.2462, 0.5619, 0.2809], ["Ba", 0.8451, 0.5595, 0.9537], ["O", 0.5836, 0.51, 0.3422], ["O", 0.7869, 0.6111, 0.2214], ["Sm", 0.6988, 0.2236, 0.9935], ["O", 0.7822, 0.3793, 0.0741], ["O", 0.805, 0.1331, 0.3326], ["O", 0.1263, 0.0275, 0.967], ["Sm", 0.9983, 0.0769, 0.6559], ["O", 0.9841, 0.6856, 0.3607], ["O", 0.0774, 0.1881, 0.5282], ["O", 0.4267, 0.8175, 0.992], ["O", 0.9968, 0.682, 0.613], ["Sm", 0.7597, 0.8781, 0.7701], ["O", 0.7856, 0.3642, 0.353], ["Sm", 0.9132, 0.7474, 0.2058], ["O", 0.5879, 0.2428, 0.834], ["O", 0.8567, 0.1648, 0.5858], ["O", 0.2086, 0.4722, 0.0009], ["O", 0.2647, 0.0294, 0.4041], ["Sm", 0.456, 0.2352, 0.5464], ["Sm", 0.4393, 0.0008, 0.3281], ["O", 0.8016, 0.8538, 0.3265], ["Ba", 0.2581, 0.1505, 0.8046], ["Sm", 0.7396, 0.2356, 0.7102], ["O", 0.3936, 0.0491, 0.9316], ["Ba", 0.1379, 0.0147, 0.1871], ["O", 0.1711, 0.9996, 0.6824], ["Ba", 0.7056, 0.0131, 0.5073], ["Ba", 0.2446, 0.6061, 0.8409], ["Sm", 0.1288, 0.3334, 0.6221], ["O", 0.4575, 0.1889, 0.3731], ["Sm", 0.0208, 0.8492, 0.9737], ["O", 0.0571, 0.2197, 0.7751], ["O", 0.4774, 0.9152, 0.4897], ["O", 0.9317, 0.9552, 0.8335], ["O", 0.7277, 0.8139, 0.6002], ["O", 0.4585, 0.6259, 0.8005], ["Sm", 0.2005, 0.2004, 0.3841], ["O", 0.6966, 0.0493, 0.7157], ["O", 0.2458, 0.7884, 0.5878], ["O", 0.8441, 0.1381, 0.083], ["Sm", 0.5617, 0.7132, 0.9185], ["Sm", 0.8757, 0.7715, 0.4987], ["Ba", 0.4764, 0.4214, 0.7783], ["O", 0.6091, 0.0452, 0.2417], ["Sm", 0.3115, 0.9609, 0.5654], ["O", 0.4813, 0.8447, 0.2301], ["O", 0.6374, 0.2436, 0.5104], ["Sm", 0.5013, 0.9643, 0.0807]]}, "structure_after_r2scan": {"lattice_angstrom": [[12.098, -0.093, -0.143], [-0.093, 12.229, 0.01], [-0.143, 0.01, 12.311]], "sites_fractional": [["Ba", 0.3884, 0.4353, 0.373], ["O", 0.6361, 0.048, 0.9867], ["Sm", 0.9099, 0.5236, 0.6435], ["Ba", 0.5152, 0.7516, 0.6257], ["O", 0.0123, 0.4973, 0.7981], ["Ba", 0.3804, 0.2282, 0.0982], ["Ba", 0.3565, 0.697, 0.1447], ["O", 0.9535, 0.6911, 0.042], ["O", 0.8306, 0.2316, 0.8674], ["Sm", 0.6312, 0.2215, 0.3126], ["O", 0.5736, 0.8644, 0.7875], ["O", 0.263, 0.3109, 0.2431], ["O", 0.9358, 0.9059, 0.6079], ["Sm", 0.5452, 0.0482, 0.8126], ["O", 0.2522, 0.3723, 0.7713], ["Sm", 0.7871, 0.0106, 0.2043], ["O", 0.564, 0.5924, 0.0552], ["Ba", 0.161, 0.6458, 0.4535], ["O", 0.0319, 0.1998, 0.2987], ["O", 0.7956, 0.5895, 0.4976], ["O", 0.0006, 0.4242, 0.5207], ["Sm", 0.0936, 0.8239, 0.686], ["O", 0.0014, 0.4514, 0.2298], ["Sm", 0.9221, 0.2942, 0.1666], ["Sm", 0.8909, 0.5216, 0.3508], ["Sm", 0.9625, 0.1236, 0.9416], ["O", 0.3513, 0.0372, 0.1612], ["Sm", 0.6506, 0.4804, 0.1676], ["O", 0.1531, 0.7905, 0.8544], ["O", 0.4954, 0.4194, 0.5733], ["O", 0.4113, 0.0961, 0.6672], ["Sm", 0.1032, 0.3735, 0.89], ["O", 0.1846, 0.8309, 0.0882], ["O", 0.9375, 0.9194, 0.1283], ["Sm", 0.6659, 0.4375, 0.5012], ["O", 0.5753, 0.2996, 0.1511], ["O", 0.0464, 0.2821, 0.0371], ["O", 0.2774, 0.3073, 0.5124], ["Sm", 0.169, 0.4493, 0.171], ["Sm", 0.2684, 0.9093, 0.9512], ["O", 0.7542, 0.4215, 0.667], ["Sm", 0.9147, 0.2415, 0.4366], ["Ba", 0.6247, 0.7267, 0.3363], ["O", 0.7483, 0.7186, 0.8561], ["O", 0.2572, 0.5667, 0.2838], ["Ba", 0.8474, 0.5536, 0.9429], ["O", 0.5785, 0.5094, 0.3407], ["O", 0.7798, 0.6138, 0.2313], ["Sm", 0.6957, 0.2296, 0.9924], ["O", 0.7818, 0.3878, 0.0726], ["O", 0.7975, 0.1309, 0.336], ["O", 0.1292, 0.0317, 0.9748], ["Sm", 0.9952, 0.0752, 0.6649], ["O", 0.9869, 0.6928, 0.3599], ["O", 0.0796, 0.184, 0.5311], ["O", 0.4294, 0.8158, 0.9893], ["O", 0.0046, 0.6809, 0.6015], ["Sm", 0.7674, 0.8752, 0.7546], ["O", 0.7843, 0.3649, 0.3507], ["Sm", 0.9074, 0.7494, 0.2057], ["O", 0.5887, 0.2422, 0.8276], ["O", 0.8556, 0.1632, 0.585], ["O", 0.2176, 0.4812, 0.9994], ["O", 0.2575, 0.0206, 0.3994], ["Sm", 0.4567, 0.234, 0.5502], ["Sm", 0.4354, 0.9949, 0.3264], ["O", 0.7974, 0.8557, 0.3241], ["Ba", 0.2619, 0.1469, 0.8064], ["Sm", 0.7417, 0.238, 0.71], ["O", 0.3977, 0.052, 0.9346], ["Ba", 0.1359, 0.0058, 0.189], ["O", 0.1698, 0.9965, 0.6854], ["Ba", 0.6995, 0.0147, 0.5065], ["Ba", 0.249, 0.6071, 0.8391], ["Sm", 0.1351, 0.3312, 0.6219], ["O", 0.4528, 0.1846, 0.3761], ["Sm", 0.0148, 0.8451, 0.9744], ["O", 0.0615, 0.218, 0.779], ["O", 0.475, 0.9157, 0.491], ["O", 0.932, 0.9601, 0.8385], ["O", 0.7137, 0.8125, 0.5831], ["O", 0.4585, 0.6245, 0.7941], ["Sm", 0.2003, 0.1962, 0.3817], ["O", 0.6995, 0.0483, 0.7112], ["O", 0.2476, 0.7873, 0.5913], ["O", 0.8428, 0.1439, 0.0848], ["Sm", 0.5663, 0.7142, 0.9111], ["Sm", 0.8713, 0.7713, 0.4954], ["Ba", 0.4765, 0.4213, 0.7766], ["O", 0.6012, 0.0498, 0.2383], ["Sm", 0.3092, 0.9621, 0.5651], ["O", 0.4851, 0.8394, 0.2314], ["O", 0.6382, 0.2473, 0.5096], ["Sm", 0.5032, 0.9649, 0.0809]]}, "run_times": ["r²SCAN and HSE06 on the channel's crystal in our DFT code (4 atoms): 11 s on 16 vCPUs (Intel Xeon).", "melt, quench and vibrations of the glass with PET-MAD, 6 runs (94 atoms): 1,193 to 1,741 s each on 4 vCPUs (AMD EPYC, Intel Xeon).", "r²SCAN relaxation of the glass in our DFT code, 6 runs (94 atoms): 226 to 768 s each on 16 vCPUs (AMD EPYC, Intel Xeon).", "levels of the glass in our DFT code, once with HSE06 and twice with dielectric-dependent PBE0, 6 runs (94 atoms): 288 to 806 s each on 16 vCPUs (AMD EPYC, Intel Xeon).", "melt and quench of the insulator on the channel with PET-MAD, 10 runs (271 atoms): 1,012 to 1,721 s each on 16 vCPUs (AMD EPYC).", "r²SCAN relaxation of the stack in our DFT code, 10 runs (361 atoms): 541 to 1,032 s each on 16 vCPUs (AMD EPYC)."]}